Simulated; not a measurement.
{"formula": "Ag3UCl8", "space_group": "C222", "property": "band gap", "method": {"name": "HSE06, without phonons or spin–orbit coupling", "program": "dft", "known_error": "We have no test on such magnets, and in our tests on four magnetic dioxides of actinides HSE06 missed the measured gap by 0.3 eV on average."}, "notes": ["Whether the gap is direct is judged in the zone of the magnetic cell, which is twice as large as the crystal's primitive cell and folds its bands.", "Spin–orbit coupling, which is left out, splits a partly filled f shell, and may change this gap markedly.", "The remaining notes are on the crystal's structure and ground state.", "The ground state's moments on uranium are the spins alone, without the orbital moments that spin–orbit coupling brings. The real moments on uranium, and their order, may be quite different, or they may vanish.", "r²SCAN+U can choose the wrong magnetic order, or give one to a crystal that really has none."], "caution": "The crystal's structure or ground state is in some doubt; see the notes after the results.", "structure": {"cell": {"a": 9.094, "b": 8.599, "c": 8.786}, "sites": [["Ag", "2a", 0, 0, 0], ["Ag", "4k", 0.25, 0.25, 0.8763], ["U", "2d", 0, 0, 0.5], ["Cl", "4g", 0, 0.284, 0], ["Cl", "4h", 0, 0.2884, 0.5], ["Cl", "8l", 0.2004, -0.0027, 0.7073]], "relaxed_in": "r²SCAN+U (U = 1 eV on uranium)", "starting_structure": "a calculated one from the Alexandria database"}, "values": {"band_gap_eV": 2.42, "gap_type": "direct", "least_direct_gap_eV": 2.42, "band_gap_with_spin_orbit_eV": null, "sizes_of_the_largest_moments_within_atomic_spheres_μB": {"U": 1.06}}, "ground_state": {"method": "r²SCAN+U", "program": "dft", "energy_above_hull_meV_per_atom": 46, "band_gap_eV": 1.31, "band_gap_with_spin_orbit_eV": 1.2, "magnetic_order": "antiferromagnetic", "kind_of_order_is_decided_in_this_method": false}, "notes_on_the_results": {"notes": ["HSE06 with spin–orbit coupling isn't set up here for magnets. The change that the coupling makes in r²SCAN+U would leave a gap of 2.31 eV, but what it does to this partly filled shell there needn't hold in HSE06.", "The remaining notes are on the crystal's structure and ground state.", "The magnetic order is undecided, since the lowest states are too close to rank with confidence."]}, "run_times": {"this_property": ["HSE06 single point with band energies, 2 runs (24 atoms, 18 k-points, bands at 10 k-points, spin-polarised): 18 to 19 min each on 32 vCPUs (Intel Xeon).", "PBEsol+U single point, 2 runs (24 atoms, 4 k-points, spin-polarised): 46 to 47 s each on 4 vCPUs (Intel Xeon).", "PBEsol+U search for the lowest filling of the orbitals (24 atoms, 4 k-points, spin-polarised, light settings): 2.5 min on 4 vCPUs (Intel Xeon).", "Together these used 20 vCPU-hours."]}}